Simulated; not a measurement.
{"formula": "Ba3Ho2P4S16", "space_group": "Pbcn", "property": "relaxed structure and ground state", "method": {"name": "r²SCAN0", "program": "our DFT code", "in_general": "The crystal is relaxed with density functional theory in our DFT code, a plane-wave PAW code, using r²SCAN0, a hybrid of r²SCAN with a quarter of exact exchange, with spin. DFT starts from a learned potential's guess (PET-MAD or PET-OMat) where that lies near the starting structure, and from the starting structure too where the guess goes far. A few collinear magnetic orders are tried wherever a moment survives, and the relaxation keeps the starting symmetry unless such an order lowers it. All this is at 0 K, for perfectly ordered crystals, without zero-point energy, spin–orbit coupling, a Hubbard U or long-range dispersion forces. Here r²SCAN relaxes each crystal first and searches its magnetic orders. r²SCAN0 then relaxes it again on a coarser k-mesh, and its energy is corrected to the usual mesh by the change that r²SCAN shows between the two. In HSE06, where we tested it, that leaves an error of about 2 meV per atom in an insulator, and up to 20 in a metal. Where both functionals give a crystal no moments and a gap of over 0.15 eV, and r²SCAN shows that the coarser mesh displaces its structure, that is corrected in the same way.", "caveats": ["Here k is in the reciprocal axes of the conventional cell. r²SCAN0 is meant for wide gaps. In our tests, those that it put under 5 eV were 0.8 eV too wide on average.", "Holding 4f in the core can leave false steps in formation energy against La and Lu, which keep it in the valence. We haven't measured them in r²SCAN0. A frozen 4f shell overstates the lanthanides' contraction. In our r²SCAN tests against measured cells, insulators' volumes were typically 2% too large with Pr or Nd and 1 to 2% too small with Dy to Tm, against 0.5% too large with Y, La or Lu.", "Our PAW files hold the 4f electrons of Ho in the core, as those of a trivalent ion, so its 4f moments and levels are left out unless a method treats that shell by name."]}, "notes": ["Ho is calculated as trivalent, with its 4f electrons held in the core, so their moment and levels are left out. Its PAW file is pslibrary's, regenerated by Quantum ESPRESSO 7.5's atomic code with an added f projector that was set by agreement with VASP.", "Holding 4f in the core can leave false steps in formation energy against La and Lu, which keep it in the valence. We haven't measured them in r²SCAN0. A frozen 4f shell overstates the lanthanides' contraction. In our r²SCAN tests against measured cells, insulators' volumes were typically 2% too large with Pr or Nd and 1 to 2% too small with Dy to Tm, against 0.5% too large with Y, La or Lu."], "values": {"volume_Å3_per_atom": 25.13, "density_g_per_cm3": 3.64, "formation_energy_eV_per_atom": -1.453, "band_gap_eV": 4.39, "least_direct_gap_eV": 4.41, "magnetic_order_without_4f_moments": "none"}, "structure": {"cell": {"a": 19.232, "b": 10.324, "c": 12.655}, "sites": [["Ba", "4c", 0, 0.117, 0.25], ["Ba", "8d", 0.2269, 0.2095, 0.6082], ["Ho", "8d", 0.0733, 0.3721, 0.8876], ["P", "8d", 0.102, 0.4955, 0.1401], ["P", "8d", 0.1311, 0.0646, 0.9512], ["S", "8d", 0.0165, 0.3888, 0.0991], ["S", "8d", 0.0325, 0.1211, 0.9152], ["S", "8d", 0.0683, 0.3213, 0.6701], ["S", "8d", 0.1471, 0.0713, 0.1113], ["S", "8d", 0.15, 0.1126, 0.3939], ["S", "8d", 0.151, 0.4346, 0.2694], ["S", "8d", 0.1665, 0.4949, 0.5147], ["S", "8d", 0.191, 0.2096, 0.8857]], "relaxed_in": "r²SCAN0", "starting_structure": "a measured one from the Crystallography Open Database", "before_relaxation": {"space_group": "Pbcn", "cell": {"a": 19.088, "b": 10.248, "c": 12.565}, "sites": [["Ba", "4c", 0, 0.1194, 0.25], ["Ba", "8d", 0.2275, 0.2105, 0.6114], ["Ho", "8d", 0.0733, 0.372, 0.8869], ["P", "8d", 0.1023, 0.4949, 0.1396], ["P", "8d", 0.131, 0.0621, 0.9515], ["S", "8d", 0.0157, 0.3869, 0.0988], ["S", "8d", 0.0315, 0.1194, 0.9145], ["S", "8d", 0.0691, 0.3194, 0.6691], ["S", "8d", 0.1469, 0.0697, 0.113], ["S", "8d", 0.1502, 0.1173, 0.3942], ["S", "8d", 0.1522, 0.4328, 0.2698], ["S", "8d", 0.1677, 0.494, 0.5137], ["S", "8d", 0.1921, 0.2078, 0.8853]]}}, "measured": ["The calculation began from the structure of COD 4000673 (Klawitter et al., Chemistry of Materials, 2005, doi:10.1021/cm051860n)."], "notes_on_the_results": {"notes": ["Relaxed Ba₃Ho₂P₄S₁₆: space group Pbcn, 100 atoms in the primitive cell, 25.13 Å³ per atom, 3.64 g/cm³", "Neighbours: Ba1 has 8 S (2 at 3.29, 2 at 3.36 and 4 at 3.41 Å) [distorted BaS₈ cube]. Ba2 has 9 S at 3.24 to 3.58 Å. Ho has 8 S at 2.73 to 3.02 Å. P1 and P2 have 4 S at 1.99 to 2.06 Å. S1 and S3 have 1 P at 2.04 to 2.05 Å, 2 Ho at 2.80 to 3.02 Å and 1 Ba at 3.35 to 3.41 Å. S2 and S6 have 1 P at 1.99 to 2.03 Å, 1 Ho at 2.73 to 2.91 Å and 1 Ba at 3.29 to 3.45 Å. S4 has 1 P at 2.05 Å and 3 Ba (1 at 3.28, 1 at 3.32 and 1 at 3.36 Å). S5 has 1 P at 2.00 Å and 2 Ba at 3.25 and 3.41 Å. S7 and S8 have 1 P at 2.02 to 2.06 Å, 1 Ho at 2.77 to 2.82 Å and 2 Ba at 3.24 to 3.58 Å. The shortest Ba–P distance is 3.90 Å.", "Formation energy: −1.453 eV per atom, from bcc Ba (space group Im-3m), hcp Ho (space group P6_3/mmc, with weak ferromagnetic 5d moments in r²SCAN0), black P (space group Cmce; measured enthalpies usually start from red P or else from white P, which lies higher) and orthorhombic S₈ (space group Fddd).", "Magnetism: no moments. Ho's 4f moment is left out, since its 4f electrons are held in the core.", "r²SCAN had relaxed the crystal to 25.23 Å³ per atom.", "Band gap (r²SCAN0): 4.39 eV, indirect, from Γ to a point near k = (0.03, 0.27, 0.27). At their nearest, the two edges' k-points lie 0.21 Å⁻¹ apart. The least direct gap is 4.41 eV, at a point near k = (0, 0, 0.22). On this structure r²SCAN's gap is 2.80 eV, and its least direct gap is 2.81 eV. Here k is in the reciprocal axes of the conventional cell. r²SCAN0 is meant for wide gaps. In our tests, those that it put under 5 eV were 0.8 eV too wide on average."]}, "run_times": {"this_calculation": ["The learned potential PET-OMat, first guess at the structure, which DFT may not use (100 atoms): 23 s on 4 vCPUs (AMD EPYC).", "Our DFT code, r²SCAN single point, 4 runs (100 atoms): from 17 s (2 k-points) to 3.4 min (4 k-points, spin-polarised) on 16 vCPUs, summing to 6.0 min.", "Our DFT code, r²SCAN relaxation (100 atoms, 4 k-points, 7 steps): 45 s on 16 vCPUs (AMD EPYC).", "Our DFT code, r²SCAN0 relaxation (100 atoms, 2 k-points, 5 steps): 3.0 h on 32 vCPUs (AMD EPYC).", "Our DFT code, r²SCAN single point with band energies, 3 runs (100 atoms, 4 k-points): from 76 s (bands at 20 k-points) to 2.3 min (bands at 36 k-points) on 16 vCPUs (Intel Xeon), summing to 4.8 min.", "Our DFT code, r²SCAN0 single point with band energies (100 atoms, 2 k-points, bands at 2 k-points): 3.3 h on 32 vCPUs (Intel Xeon).", "Together these used 203 vCPU-hours."]}}